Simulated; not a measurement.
{"formula": "BaVN2", "space_group": "Cmce", "property": "lattice thermal conductivity", "of": {"temperature_K": 300}, "method": {"name": "the phonons' Boltzmann equation with three-phonon, four-phonon and isotope scattering, and wave-like tunnelling between branches, on forces from r²SCAN", "program": "The DFT code, phono3py 4.13 and FourPhonon 1.3, with our own scripts for the force constants", "known_error": "In our test of r²SCAN near 300 K on 44 crystals that are bonded in three dimensions, it lay typically 13% above single crystals' measured values and 50% above polycrystals', and one in ten was off by a factor of 2."}, "notes": ["The crystal is taken as perfectly ordered, and any mixing of its elements on one kind of site, as in a solid solution, would usually lower the conductivity, and greatly if their masses differ widely.", "The conductivity is a mean over directions, for the perfect lattice as it is at 0 K, whether or not that survives to this temperature.", "The force constants were fitted to the forces in 86 randomly displaced supercells, with Born charges found by perturbation theory with r²SCAN.", "The strongest bonds set the cubic forces' share, which says little of a loosely held atom.", "The carriers' medians are weighted by the heat that each mode carries, and that of the free path needn't be the product of the other two. These medians follow whichever modes still carry the heat, so more scattering can raise them.", "The carriers' speed along a direction is only its part that way, and the figures that name no direction are of the mean.", "Branches are counted from the lowest at each wavevector.", "The phonons' mesh has 378 wavevectors, and a listed mode's share of the heat is that of all its equivalent wavevectors together. The modes nearest Γ also stand for the longer waves that the mesh misses, so their shares, and those of the lowest frequencies, depend on the mesh.", "Tunnelling between branches is in the conductivity, and is left out of the shares of the heat and of the medians.", "Wavevectors q are in the reciprocal axes of the conventional cell."], "caution": "The crystal's structure or ground state is in some doubt; see the notes after the results.", "structure": {"cell": {"a": 5.785, "b": 11.855, "c": 7.709}, "sites": [["Ba", "8f", 0, 0.1692, 0.0701], ["V", "8f", 0, 0.0549, 0.642], ["N", "8e", 0.25, 0.3838, 0.25], ["N", "8f", 0, 0.1032, 0.412]], "relaxed_in": "r²SCAN", "starting_structure": "a calculated one from the Materials Project"}, "values": {"conductivity_W_per_m_K": 3.5, "conductivity_by_axis_W_per_m_K": {"a": 4.0, "b": 1.9, "c": 4.5}, "isotopically_pure_conductivity_W_per_m_K": 3.5, "conductivity_in_100_nm_grains_W_per_m_K": 2.8, "conductivity_by_axis_within_one_100_nm_grain_W_per_m_K": {"a": 3.5, "b": 1.4, "c": 3.7}, "frequency_below_which_heat_is_carried_in_100_nm_grains_cm-1": {"50%": 84, "90%": 350}, "percent_of_heat_by_the_lowest_three_branches_in_100_nm_grains": 42, "lattice_thermal_diffusivity_mm2_per_s": 1.8, "isochoric_heat_capacity_MJ_per_m3_K": 1.95, "heat_carriers": {"median_free_path_nm": 9.7, "median_speed_km_per_s": 2.5, "median_lifetime_ps": 5.4, "percent_of_heat_capacity_that_carries_half_the_heat": 3.0}, "heat_carriers_along_the_best_direction": {"median_speed_km_per_s": 2.2, "median_lifetime_ps": 5.1, "percent_of_heat_capacity_that_carries_half_the_heat": 2.3}, "heat_carriers_along_the_worst_direction": {"median_speed_km_per_s": 1.9, "median_lifetime_ps": 9.9, "percent_of_heat_capacity_that_carries_half_the_heat": 0.25}, "frequency_below_which_heat_is_carried_cm-1": {"50%": 68, "90%": 326}, "percent_of_heat_by_frequency_cm-1": {"0 to 50": 36, "50 to 100": 27, "100 to 150": 5, "150 to 200": 3, "200 to 250": 7, "250 to 300": 8, "300 to 350": 6, "350 to 400": 4, "over 400": 5}, "percent_of_heat_by_branch": {"1": 15, "2": 19, "3": 17, "4": 5, "5": 2, "6": 1, "7 to 48": 41}, "modes_that_carry_the_most_heat": [{"branch": 3, "at": "q = (0, 0, 1/7)", "equivalent_wavevectors": 2, "frequency_cm-1": 35, "speed_km_per_s": 5.5, "lifetime_ps": 24, "percent_of_heat": 2.7}, {"branch": 3, "at": "q = (0, 1/3, 1/7)", "equivalent_wavevectors": 4, "frequency_cm-1": 55, "speed_km_per_s": 4.3, "lifetime_ps": 13, "percent_of_heat": 2.3}, {"branch": 3, "at": "q = (1/9, 0, 0)", "equivalent_wavevectors": 2, "frequency_cm-1": 35, "speed_km_per_s": 5.0, "lifetime_ps": 23, "percent_of_heat": 2.2}, {"branch": 3, "at": "q = (0, 1/3, 0)", "equivalent_wavevectors": 2, "frequency_cm-1": 46, "speed_km_per_s": 4.7, "lifetime_ps": 14, "percent_of_heat": 1.9}, {"branch": 2, "at": "q = (0, 1/3, 1/7)", "equivalent_wavevectors": 4, "frequency_cm-1": 31, "speed_km_per_s": 2.8, "lifetime_ps": 26, "percent_of_heat": 1.8}, {"branch": 2, "at": "q = (0, 0, 1/7)", "equivalent_wavevectors": 2, "frequency_cm-1": 15, "speed_km_per_s": 2.5, "lifetime_ps": 70, "percent_of_heat": 1.7}, {"branch": 2, "at": "q = (0, 1/3, 0)", "equivalent_wavevectors": 2, "frequency_cm-1": 23, "speed_km_per_s": 2.2, "lifetime_ps": 52, "percent_of_heat": 1.7}, {"branch": 2, "at": "q = (1/9, 1/3, 1/7)", "equivalent_wavevectors": 8, "frequency_cm-1": 35, "speed_km_per_s": 2.8, "lifetime_ps": 12, "percent_of_heat": 1.6}], "heat_capacity_weighted_anharmonic_linewidth_percent_of_frequency": 2.0, "cubic_forces_at_classical_thermal_displacements_percent_of_harmonic": 15, "four_phonon_percent_of_heat_carrying_phonons_scattering": 8, "tunnelling_percent_of_conductivity": 7}, "ground_state": {"method": "r²SCAN", "program": "dft", "energy_above_hull_meV_per_atom": 25, "magnetic_order": "none"}, "notes_on_the_results": {"notes": ["The conductivity would be 9% higher without four-phonon scattering, and 1% lower in the relaxation-time approximation.", "Our own correction for the longest sound waves, which phono3py's mesh samples poorly, gives 10% of the conductivity.", "The grains' walls are taken to scatter every phonon. The conductivity in grains includes 0.23 W/(m K) of tunnelling, which was calculated again with the walls' scattering added to the modes' widths. The values by axis within one grain include tunnelling.", "Tunnelling isn't calculated again for the mean values without four-phonon scattering and with one isotope of each element, but is held at 0.23 W/(m K).", "By the fitted force constants, the lowest optical mode at Γ is 64 cm⁻¹, moving the atoms mostly along a, with 81% of its kinetic energy on Ba and 11% on N; and the lowest mode of the waves that double the cell, at q = (0, 0, 1/2), is 41 cm⁻¹, moving the atoms mostly along a, with 66% of its kinetic energy on Ba, 18% on V and 16% on N. A mode can be low because its atoms are heavy, so these shares needn't show which atom is held most loosely.", "A separate calculation of its harmonic spectrum, by frozen waves, found no imaginary mode at its own wavevectors.", "The remaining notes are on the crystal's structure and ground state.", "In r²SCAN, a gap as narrow as this crystal's is often half the real one, or less."]}, "run_times": {"this_property": ["Drawing of randomly displaced supercells: 2 s on 4 vCPUs (AMD EPYC).", "r²SCAN single point, 90 runs: from 18 s (48 atoms, 24 k-points) to 98 s (80 atoms, 48 k-points) on 16 vCPUs, summing to 62 min.", "r²SCAN DFPT permittivity and Born charges with their ground state (16 atoms, 160 k-points, further k-points of its own for the field's response): 76 s on 16 vCPUs (AMD EPYC).", "phono3py and FourPhonon, phonon Boltzmann transport with three-phonon scattering and randomly sampled four-phonon processes, after a fit of force constants to given forces (16 atoms, 378 three-phonon q-points): 2.9 min on 16 vCPUs (AMD EPYC).", "Together these used 18 vCPU-hours."]}}